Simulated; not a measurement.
{"material": "MgIr₂ on GaN(0001)", "family": "contacts to nitride semiconductors", "design": {"semiconductor": "GaN", "face": "(0001)", "contact": "MgIr2"}, "name": "MgIr₂ on GaN(0001)", "semiconductor": "GaN", "semiconductor_face": "(0001)", "contact": "MgIr2", "contact_structure": "relaxed from COD 7222586", "contact_space_group": "P6_3/mmc", "spin": "none, so any magnetic order is left out", "terminating_element": null, "segregated_element": null, "method": "Periodic cells of alternating semiconductor and contact, each with two interfaces and its own orientation of the contact, which takes the strain. The learned potential PET-MAD chose each cell's endings and arrangement. Our DFT code then relaxed all but the semiconductor's middle in r²SCAN (PAW, 480 eV). A barrier joins r²SCAN's Fermi level to the bulk's HSE06 band edges through the electrostatic potential in that middle, with spin–orbit coupling in the valence edge. It is the named face's, and the interface energy is the mean of that face's and the opposite one's. The interface energy is against the bulk semiconductor and the strained contact, whose strain energy is the learned potential's, at the chemical potentials given, which are in the middle of any range that is left free, and against the pure element for any added atoms. That with no reservoir has each cell at the potentials that favour it least, of those that the two crystals allow. A relaxation has settled once its forces are under 0.12 eV/Å and the next step promises under 0.03 eV, or once they are under 0.35 eV/Å and two steps have gained under 0.03 eV.", "check_against_measurements": {"summary": "This method failed its comparison with measurements on such contacts. Against published electron barriers of 13 contacts on GaN and AlN, it was 1.16 eV off (root mean square), though studies of n-type and p-type layers differ by more than that among themselves. Within one study, the difference between two contacts was 1.00 eV off, which is worse than the 0.42 eV of predicting none. AlGaN₂, BN, most compounds and interface energies are unchecked. That comparison came before the search was made to favour stoichiometric faces, and a rerun of most of its cases was still worse than predicting none. The calculated gaps of GaN and AlN are 3.15 and 5.61 eV, against a measured 3.43 (Liu et al., MRS Proceedings) and 6.02 (Physical Review B 82, 075208, 2010). So these values are this method's, and aren't known to be a real contact's.", "properties": {}}, "notes": ["on this polar face the barrier is rough, as the potential's slope in the semiconductor's middle is followed in a straight line to the face", "every interface is clean and at 0 K; the search lets the outer 3 to 4 Å of each crystal mix, which for a reactive metal can take up most or all of the contact, as that may be only 11 Å thick", "the search is short and can miss the lowest arrangement, and the barriers have no image lowering or band bending", "the k-mesh is shifted to leave out the zone's centre, so states at a band's very edge aren't sampled; a negative barrier means that the Fermi level lies in the band, and its size is rough", "VASP supplied the band edges' small steps from the k-mesh to the true extrema, and the spin–orbit shift", "in choosing the cells, any more or less N than a stoichiometric face has was priced at whichever end of the semiconductor's range of chemical potentials favours it least", "the search could add or remove outer atoms, so the element that meets the contact needn't be the one that usually ends this face"], "caution": "Some of these results are doubtful; see the notes after them.", "electron_barrier_eV": -0.0, "hole_barrier_eV": 3.16, "hse06_band_gap_eV": 3.15, "interface_energy_J_per_m2": 1.75, "interface_energy_with_no_reservoir_J_per_m2": 2.04, "values_are": "means over the cells", "cells_without_a_result": 0, "barrier_standard_error_eV": 0.27, "barrier_standard_error_is": "from the 0.27 eV by which such a contact's cells usually scatter", "chemical_potentials_against_the_elements_eV": {"Ga": -0.65, "N": -0.65, "Mg": -0.48, "Ir": -0.24}, "cells": [{"contact_face": "(0001)", "contact_strains_percent": [7.0, 7.0], "area_angstrom2": 26.4, "formula": "Ga27Ir16Mg10N27", "electron_barrier_eV": -0.0, "hole_barrier_eV": 3.16, "interface_energy_J_per_m2": 1.75, "rough_electron_barrier_at_the_opposite_face_eV": 1.78, "k_mesh": [6, 6, 1], "largest_force_eV_per_angstrom": 0.113, "relaxation_settled": true, "thickest_mixed_layer_angstrom": 2.0, "contact_atoms": 26, "contact_atoms_over_3.6_angstrom_from_the_semiconductors": 18, "structure_from_the_learned_potential": {"lattice_angstrom": [[0.0, 5.523, 0.0], [-4.783, -2.761, 0.0], [-0.297, 0.258, 40.365]], "species": ["Ir", "Ir", "Ir", "Mg", "Ir", "Mg", "N", "N", "N", "Ga", "Ga", "Ga", "N", "N", "N", "Ga", "Ga", "Ga", "N", "N", "N", "Ga", "Ga", "Ga", "N", "N", "N", "Ga", "Ga", "Ga", "N", "N", "N", "Ga", "Ga", "Ga", "N", "N", "N", "Ga", "Ga", "Ga", "N", "N", "N", "Ga", "Ga", "Ga", "Ga", "N", "N", "N", "Ga", "Ga", "Ga", "Ga", "N", "N", "N", "Mg", "Ga", "Mg", "Ir", "Ir", "Ir", "Mg", "Ir", "Mg", "Ir", "Ir", "Ir", "Mg", "Ir", "Mg", "Ir", "Ir", "Ir", "Mg", "Ir", "Mg"], "cartesian_positions_angstrom": [[-0.193, 2.361, -14.719], [-2.617, 3.759, -14.714], [-2.479, 1.201, -14.661], [-4.704, -2.627, -12.902], [-3.25, -0.129, -12.681], [-1.474, 2.931, -12.517], [0.002, -0.003, -10.788], [-3.178, 0.006, -10.718], [-1.592, 2.765, -10.572], [-3.208, 1.882, -10.066], [-0.021, 1.799, -10.054], [-1.544, -0.912, -10.044], [-3.2, 1.837, -8.107], [-4.765, -0.931, -8.1], [-1.591, -0.903, -8.095], [-1.592, 2.761, -7.488], [-3.187, 0.006, -7.459], [-4.778, -2.761, -7.446], [-3.187, 0.003, -5.509], [-0.002, -0.0, -5.502], [-1.592, 2.758, -5.527], [0.001, 1.844, -4.874], [-1.596, -0.926, -4.874], [-3.184, 1.844, -4.873], [0.0, 1.841, -2.917], [-1.594, -0.92, -2.917], [-3.188, 1.841, -2.917], [-3.188, 0.0, -2.277], [0.0, 0.0, -2.277], [-1.594, 2.761, -2.277], [-3.188, 0.0, -0.32], [0.0, 0.0, -0.32], [-1.594, 2.761, -0.32], [0.0, 1.841, 0.32], [-1.594, -0.92, 0.32], [-3.188, 1.841, 0.32], [0.0, 1.841, 2.277], [-1.594, -0.92, 2.277], [-3.188, 1.841, 2.277], [-3.188, 0.0, 2.917], [0.0, 0.0, 2.917], [-1.594, 2.761, 2.917], [-3.186, -0.002, 4.902], [-0.003, -0.005, 4.889], [-1.598, 2.777, 4.892], [-0.013, 1.839, 5.482], [-1.593, -0.917, 5.549], [-3.186, 1.846, 5.478], [-1.618, 2.685, 8.119], [-1.599, 4.597, 7.6], [-3.198, 1.86, 7.432], [-0.024, 1.83, 7.452], [-3.262, 0.05, 8.034], [0.052, 5.545, 8.089], [-3.139, 1.726, 10.897], [0.111, 1.933, 10.683], [-3.273, 0.106, 9.945], [-4.654, 2.82, 10.09], [-1.604, 2.619, 10.154], [-1.634, -0.936, 10.043], [-0.381, 5.496, 12.131], [-1.614, 2.966, 12.835], [-3.742, 1.448, 13.574], [-1.749, -0.2, 14.066], [-4.244, -1.216, 13.791], [-1.655, 2.291, 15.466], [-3.586, -0.011, 15.891], [0.048, 5.272, 16.082], [-2.705, 4.187, 17.857], [-0.492, 2.944, 17.877], [-2.726, 1.638, 17.907], [-0.394, 5.668, 19.145], [-3.549, 0.076, 19.815], [-1.979, 2.879, 20.35], [-1.839, 0.095, 21.759], [-4.423, 1.584, 21.769], [-4.423, -1.386, 21.747], [-2.002, 2.814, 23.225], [-3.533, 0.138, 23.68], [-0.473, 5.453, 24.386]]}, "structure_relaxed_in_r2scan": {"lattice_angstrom": [[0.0, 5.523, 0.0], [-4.783, -2.761, 0.0], [-0.259, 0.128, 40.294]], "species": ["Ir", "Ir", "Ir", "Mg", "Ir", "Mg", "N", "N", "N", "Ga", "Ga", "Ga", "N", "N", "N", "Ga", "Ga", "Ga", "N", "N", "N", "Ga", "Ga", "Ga", "N", "N", "N", "Ga", "Ga", "Ga", "N", "N", "N", "Ga", "Ga", "Ga", "N", "N", "N", "Ga", "Ga", "Ga", "N", "N", "N", "Ga", "Ga", "Ga", "Ga", "N", "N", "N", "Ga", "Ga", "Ga", "Ga", "N", "N", "N", "Mg", "Ga", "Mg", "Ir", "Ir", "Ir", "Mg", "Ir", "Mg", "Ir", "Ir", "Ir", "Mg", "Ir", "Mg", "Ir", "Ir", "Ir", "Mg", "Ir", "Mg"], "cartesian_positions_angstrom": [[-0.058, 2.656, -14.676], [-2.391, 4.014, -14.674], [-2.361, 1.352, -14.587], [-4.691, -2.605, -12.957], [-3.22, -0.096, -12.662], [-1.501, 2.892, -12.48], [-0.001, -0.002, -10.803], [-3.186, -0.0, -10.67], [-1.592, 2.761, -10.534], [-3.218, 1.872, -10.061], [-0.01, 1.796, -10.048], [-1.55, -0.905, -10.044], [-3.206, 1.837, -8.089], [-4.77, -0.938, -8.082], [-1.588, -0.904, -8.081], [-1.594, 2.759, -7.493], [-3.189, 0.001, -7.461], [-4.781, -2.764, -7.437], [-3.188, 0.001, -5.499], [-0.001, -0.001, -5.485], [-1.594, 2.759, -5.515], [-0.001, 1.844, -4.878], [-1.597, -0.926, -4.878], [-3.185, 1.841, -4.877], [0.0, 1.841, -2.917], [-1.594, -0.92, -2.917], [-3.188, 1.841, -2.917], [-3.188, 0.0, -2.277], [0.0, 0.0, -2.277], [-1.594, 2.761, -2.277], [-3.188, 0.0, -0.32], [0.0, 0.0, -0.32], [-1.594, 2.761, -0.32], [0.0, 1.841, 0.32], [-1.594, -0.92, 0.32], [-3.188, 1.841, 0.32], [0.0, 1.841, 2.277], [-1.594, -0.92, 2.277], [-3.188, 1.841, 2.277], [-3.188, 0.0, 2.917], [0.0, 0.0, 2.917], [-1.594, 2.761, 2.917], [-3.181, -0.007, 4.889], [-0.014, -0.005, 4.878], [-1.595, 2.776, 4.872], [-0.012, 1.839, 5.482], [-1.592, -0.926, 5.552], [-3.186, 1.851, 5.474], [-1.599, 2.678, 8.153], [-1.592, 4.588, 7.568], [-3.184, 1.867, 7.411], [-0.02, 1.836, 7.424], [-3.258, 0.052, 8.043], [0.057, 5.554, 8.105], [-3.135, 1.743, 10.865], [0.122, 1.954, 10.746], [-3.282, 0.114, 9.938], [-4.654, 2.83, 10.063], [-1.574, 2.65, 10.155], [-1.645, -0.912, 10.085], [-0.313, 5.544, 12.096], [-1.586, 3.023, 12.774], [-3.688, 1.505, 13.532], [-1.646, -0.137, 14.024], [-4.207, -1.147, 13.714], [-1.574, 2.412, 15.438], [-3.414, 0.031, 15.772], [0.17, 5.338, 16.063], [-2.615, 4.195, 17.788], [-0.373, 2.938, 17.816], [-2.633, 1.607, 17.852], [-0.276, 5.666, 19.113], [-3.459, 0.083, 19.769], [-1.872, 2.868, 20.277], [-1.745, 0.077, 21.702], [-4.305, 1.557, 21.712], [-4.303, -1.404, 21.707], [-1.904, 2.783, 23.202], [-3.455, 0.072, 23.614], [-0.314, 5.535, 24.285]]}}], "notes_on_the_results": {"notes": ["in cell 1 one or more of the contact's atoms have at least four N neighbours, as in their nitride, which the mixed layer's thickness can miss; the barrier is that of this reacted interface", "at electron barriers under 0.29 eV the Fermi level is inside r²SCAN's own conduction band, whose electrons may hold the barrier up", "in its cell the two crystals have mixed, so the interface isn't abrupt: the barrier there is that of the mixed layer found, and not of the contact's own crystal and face, and the interface energy includes the heat of that reaction, as far as this thin cell and short search let it go", "the search could add or remove atoms at the chemical potentials given, as if from a reservoir, and the interface energy includes what that gained; had the two crystals been their only source, with pure elements left over, the same cells would give 2.04 J/m², or less if those elements reacted in turn"]}, "run_times": ["structure search with the learned potential PET-MAD, 2 runs (80 to 182 atoms): 577 to 1,160 s each on 16 vCPUs (AMD EPYC).", "r²SCAN relaxation in our DFT code (80 atoms): 321 s on 16 vCPUs (AMD EPYC).", "r²SCAN single point in our DFT code (80 atoms): 798 s on 16 vCPUs (Intel Xeon)."]}